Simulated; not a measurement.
{"formula": "Ba3Al2MoO8", "space_group": "P-3m1", "property": "electric field gradients and quadrupole couplings", "method": {"name": "r²SCAN+U (U = 2.7 eV on Mo)", "program": "dft", "known_error": "In our tests on 74 crystals, none a known magnet or with a U, 83 quadrupole couplings lay typically 10% from the measured ones, but small ones can be far off, and in four salts with nearly degenerate d orbitals Fe's Mössbauer splittings were mostly 1.6 to 3 times too large."}, "notes": ["The gradients are for atoms at rest. Vzz is the tensor's principal value of largest size. A coupling is the size of eQVzz/h, for the isotope's tabulated quadrupole moment Q (Stone, IAEA, INDC(NDS)-0833, 2021). A site's number counts its element's sites in the structure's order.", "The gradients are those of the magnetic state, whose order, uneven filling of the orbitals or slight distortion can give a site a gradient or an asymmetry that the structure's symmetry forbids. Where it makes a site's atoms differ, the largest is given. An NQR line leaves out the hyperfine field of that order, which would split it.", "The remaining notes are on the crystal's structure and ground state.", "The gap in r²SCAN+U may be too narrow, but a U on Mo or W can also open a gap in a crystal that is really a metal.", "r²SCAN+U can choose the wrong magnetic order, or give one to a crystal that really has none."], "caution": "The crystal's structure or ground state is in some doubt; see the notes after the results.", "structure": {"cell": {"a": 5.675, "c": 7.39}, "sites": [["Ba", "1a", 0, 0, 0], ["Ba", "2d", "1/3", "2/3", 0.323], ["Al", "2d", "1/3", "2/3", 0.7649], ["Mo", "1b", 0, 0, 0.5], ["O", "2d", "1/3", "2/3", 0.9946], ["O", "6i", 0.1665, 0.8335, 0.668]], "relaxed_in": "r²SCAN+U (U = 2.7 eV on Mo)", "starting_structure": "a calculated one from the Alexandria database"}, "values": {"sites": {"Ba1": {"Vzz_1e21_V_per_m2": -5.93, "asymmetry": 0.0, "isotope": "137Ba", "quadrupole_coupling_size_MHz": 33.9, "highest_NQR_line_MHz": 16.9}, "Ba2": {"Vzz_1e21_V_per_m2": -2.94, "asymmetry": 0.02, "isotope": "137Ba", "quadrupole_coupling_size_MHz": 16.8, "highest_NQR_line_MHz": 8.39}, "Al": {"Vzz_1e21_V_per_m2": -3.31, "asymmetry": 0.0, "Vzz_axis": "along c (towards a neighbouring O)", "isotope": "27Al", "quadrupole_coupling_size_MHz": 11.7, "highest_NQR_line_MHz": 3.52}, "Mo": {"Vzz_1e21_V_per_m2": 15.3, "asymmetry": 0.08, "isotope": "95Mo", "quadrupole_coupling_size_MHz": 8.12, "highest_NQR_line_MHz": 2.43}, "O1": {"Vzz_1e21_V_per_m2": -0.154, "asymmetry": 0.01, "isotope": "17O", "quadrupole_coupling_size_MHz": 0.096, "highest_NQR_line_MHz": 0.029}, "O2": {"Vzz_1e21_V_per_m2": 4.67, "asymmetry": 0.57, "isotope": "17O", "quadrupole_coupling_size_MHz": 2.89, "highest_NQR_line_MHz": 0.821}}}, "ground_state": {"method": "r²SCAN+U", "program": "dft", "energy_above_hull_meV_per_atom": 81, "magnetic_order": "antiferromagnetic"}, "notes_on_the_results": {"notes": ["By Löwdin's projections, Al's p orbital along the axis of Vzz holds 0.45 electrons, and the two across it 0.44 each on average. These counts move charge from anions to cations, so they compare only between sites with like neighbours, and to about 0.03 electron. In our tests an imbalance of under 0.2 electron followed the gradient poorly.", "The remaining notes are on the crystal's structure and ground state.", "The electrons with a U may settle in several states, and this is the lowest that a search found in this cell."]}, "run_times": {"this_property": ["r²SCAN+U single point with electric field gradients (28 atoms, 144 k-points, spin-polarised): 22 s on 16 vCPUs (AMD EPYC).", "r²SCAN+U single point (28 atoms, 144 k-points, spin-polarised): 47 s on 16 vCPUs (AMD EPYC).", "Together these used 18 vCPU-minutes."]}}